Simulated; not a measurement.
{"formula": "TlPbVCl6", "space_group": "P312", "property": "magnetocrystalline anisotropy and orbital moments", "method": {"name": "r²SCAN with spin–orbit coupling, in the projected form, by second variation", "program": "dft", "known_error": "Our tests hardly cover such a crystal, and so don't give its error. r²SCAN has no unique form for spins that can tilt. On 60 random magnets with small cells, in the DFT code but with older PAW data and coarser k-meshes, the spin–orbit part in its multicollinear form, which we trust less, differed from the projected form's by a median of 21%, and had the other sign for 6. In the projected form, second variation came within 10% of self-consistent runs for 56 of the 58 of those that had both."}, "notes": ["These values belong to the calculated collinear order, which may well not be the real one, and another order would have others.", "With so heavy an element, second variation can be a third off a self-consistent result.", "The anisotropy is for 0 K, and includes the dipolar energy. We haven't tested the orbital moments against measurements.", "The remaining notes are on the crystal's structure and ground state.", "In our tests on five chlorides and bromides, the gap in r²SCAN with a U was up to 1.5 eV too narrow.", "r²SCAN+U+rVV10 can choose the wrong magnetic order, or give one to a crystal that really has none."], "caution": "Some of these results are doubtful; see the notes after them.", "structure": {"cell": {"a": 6.998, "c": 6.367}, "sites": [["Tl", "1a", 0, 0, 0], ["Pb", "1d", "1/3", "2/3", 0.5], ["V", "1f", "2/3", "1/3", 0.5], ["Cl", "6l", 0.3926, 0.0506, 0.7205]], "relaxed_in": "r²SCAN+U+rVV10 (U = 1 eV on V)", "starting_structure": "a calculated one from the Alexandria database"}, "values": {"anisotropy_constant_MJ_per_m3": -0.09, "anisotropy_energy_meV_per_magnetic_atom": -0.15, "easy_plane_at_right_angles_to": "c", "direction_is_clear_of_the_known_error": null, "spin_magnetisation_T": 0.09, "orbital_moments_μB": {"spins along c": {"V": -0.026}, "spins along [1 −1 0]": {"V": -0.039}}}, "ground_state": {"method": "r²SCAN+U+rVV10", "program": "dft", "energy_above_hull_meV_per_atom": 67, "magnetic_order": "ferromagnetic", "kind_of_order_is_decided_in_this_method": false}, "notes_on_the_results": {"notes": ["These values may be far off, even in sign, since it is an insulator whose V has 2 of one spin's d orbitals, and none of the other's, over 80% full.", "Spin–orbit coupling is added to the collinear state by second variation. In r²SCAN the spin moments within atomic spheres are V 1.74 μB. This calculation leaves out the U, so its moments and gap differ from the ground state's. Without spin–orbit coupling, and on a rough k-mesh, the gap is about 0.7 eV.", "The spins come out lying in the plane at right angles to c. Along c they cost 0.151 meV per magnetic atom more, so K = −0.090 MJ/m³, to within about 0.003 from the k-points and their smearing. In our tests on insulators semilocal functionals have missed by as much as this K, so which direction is easiest is in some doubt.", "In meV per magnetic atom, the energy along [1 −1 0] less that along c is made of −0.151 from spin–orbit coupling in second variation and +0.000 from the dipolar fields between the atoms (without a sample's shape). Half the change in each element's spin–orbit energy is Tl −0.001, Pb −0.001, V −0.117, Cl −0.033. That splits what two elements cause together equally between them, and would add up to the first part if second order were exact.", "Orbital moments are means over a site's atoms, projected on orthogonalised (Löwdin) atomic orbitals, in second variation, and positive where parallel to the atom's spin.", "The anisotropy field 2|K|/M would be 2.62 T, but no field, magnetic hardness or energy product is given as a value where μ₀M is under 0.2 T.", "The dipolar part is summed over the spin density of the run without spin–orbit coupling. It leaves out each atom's field on itself, taking an atom to be all the points that lie nearest to it. With touching spheres as the atoms, it would be −0.002 meV per magnetic atom, in place of +0.000.", "In its projected form, r²SCAN sees the spin density only along the direction that is being tested, so a tilt of the spins away from that direction has no exchange field.", "The finest k-mesh has 640 points, with a smearing of 0.05 eV. The directions are compared by their free energies at that smearing. The PAW data and the cutoff, of 429 eV, are the defaults of the DFT code.", "The remaining notes are on the crystal's structure and ground state.", "The magnetic order is undecided, since the lowest states are too close to rank with confidence.", "The gap depends on the order: in r²SCAN+U+rVV10 and on the same k-points, another state, with opposed spins and no net moment, has a gap that is 0.13 eV wider."]}, "run_times": {"this_property": ["r²SCAN single point, 2 runs (9 atoms, spin-polarised): 16 s (80 k-points) and 19 s (4×4×4 k-mesh) on 4 vCPUs (Intel Xeon).", "NumPy and SciPy, dipolar sum over the spin density: 7 s on 4 vCPUs (Intel Xeon).", "r²SCAN single point with force-theorem magnetic anisotropy, continued from the converged state (9 atoms, 80 k-points, 640-point k-mesh for the non-self-consistent bands, spin-polarised): 1.8 min on 4 vCPUs (Intel Xeon).", "Together these used 9.9 vCPU-minutes."]}}